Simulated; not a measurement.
{"formula": "Na3LiPu2Te6", "space_group": "C2/m", "property": "Bader charges", "method": {"name": "r²SCAN+rVV10, with Bader's analysis of the density", "program": "our DFT code", "known_error": "In our tests on over 100 crystals, our DFT code's and VASP's mean charges of an element differed by 0.01 e in the median, and by about 0.3 e at most, in perchlorates, where our DFT code's match a calculation with all the electrons."}, "notes": ["A Bader charge is not an oxidation state: in a salt it's usually smaller, and in an alloy it also counts how the atoms share the space.", "Our own script averages the atoms' charges, and gives any maximum of the density on a bond between two like atoms of a non-metal or metalloid to those atoms.", "The values leave out spin–orbit coupling.", "The remaining notes are on the crystal's structure and ground state.", "A partly filled 5f shell has several states in r²SCAN, and a calculation can end in one that is up to 0.1 eV per atom above the lowest, with another gap and another ranking of the magnetic orders.", "The ground state's band edges weren't searched for again with spin–orbit coupling, so its gap with that may be too wide. The ground state's two gaps alone don't show whether spin–orbit coupling has inverted the bands.", "With spin–orbit coupling a gap in r²SCAN+rVV10 is usually too narrow, unless the bands are inverted, so it needn't be nearer the real one than the gap without.", "r²SCAN+rVV10 can choose the wrong magnetic order, or give one to a crystal that really has none."], "caution": "The crystal's structure or ground state is in some doubt; see the notes after the results.", "values": {"mean_charges_e": {"Na": 0.85, "Li": 0.91, "Pu": 1.64, "Te": -1.12}, "mean_basin_volumes_Å3": {"Na": 10.1, "Li": 4.4, "Pu": 21.9, "Te": 48.7}}, "structure": {"cell": {"a": 7.732, "b": 13.096, "c": 7.718, "beta": 108.51}, "sites": [["Na", "2a", 0, 0, 0], ["Na", "4g", 0, 0.3348, 0], ["Li", "2d", 0, 0.5, 0.5], ["Pu", "4h", 0, 0.1666, 0.5], ["Te", "4i", 0.2416, 0, 0.7334], ["Te", "8j", 0.2468, 0.3308, 0.7321]], "relaxed_in": "r²SCAN+rVV10", "starting_structure": "a calculated one from the Alexandria database"}, "ground_state": {"method": "r²SCAN+rVV10", "program": "our DFT code", "energy_above_hull_meV_per_atom": 59, "magnetic_order": "antiferromagnetic"}, "notes_on_the_results": {"notes": ["The remaining notes are on the crystal's structure and ground state.", "The ground state's moments on plutonium are the spins alone, without the orbital moments that spin–orbit coupling brings. The real moments on plutonium, and their order, may be quite different, or they may vanish.", "In r²SCAN+rVV10, a gap as narrow as this crystal's is often half the real one, or less."]}, "run_times": {"this_property": ["Our DFT code, r²SCAN+rVV10 single point with Bader charges (24 atoms, 72 k-points, spin-polarised): 2.0 min on 16 vCPUs (Intel Xeon)."]}}